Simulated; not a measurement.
{"formula": "NbVAl", "space_group": "Pnma", "property": "electric field gradients and quadrupole couplings", "method": {"name": "r²SCAN", "program": "dft", "known_error": "In our tests on 74 crystals, none a known magnet or with a U, 83 quadrupole couplings lay typically 10% from the measured ones, but small ones can be far off, and in four salts with nearly degenerate d orbitals Fe's Mössbauer splittings were mostly 1.6 to 3 times too large."}, "notes": ["The gradients are for atoms at rest. Vzz is the tensor's principal value of largest size. A coupling is the size of eQVzz/h, for the isotope's tabulated quadrupole moment Q (Stone, IAEA, INDC(NDS)-0833, 2021).", "The gradients are those of the magnetic state, whose order, uneven filling of the orbitals or slight distortion can give a site a gradient or an asymmetry that the structure's symmetry forbids. Where it makes a site's atoms differ, the largest is given. An NQR line leaves out the hyperfine field of that order, which would split it.", "The remaining notes are on the crystal's structure and ground state.", "A non-collinear magnetic order, of which none was calculated, may be lower.", "r²SCAN can give a metal moments that are too large, or that the real one lacks, and can choose the wrong order."], "caution": "Some of these results are doubtful; see the notes after them.", "values": {"sites": {"Nb": {"Vzz_1e21_V_per_m2": -2.53, "asymmetry": 0.34, "isotope": "93Nb", "quadrupole_coupling_size_MHz": 19.6, "highest_NQR_line_MHz": 3.23}, "V": {"Vzz_1e21_V_per_m2": 3.34, "asymmetry": 0.29, "isotope": "51V", "quadrupole_coupling_size_MHz": 4.2, "highest_NQR_line_MHz": 0.892}, "Al": {"Vzz_1e21_V_per_m2": 1.07, "asymmetry": 0.6, "Vzz_axis": "at 70° to its shortest bond (to V)", "isotope": "27Al", "quadrupole_coupling_size_MHz": 3.78, "highest_NQR_line_MHz": 1.07}}}, "structure": {"cell": {"a": 5.459, "b": 4.469, "c": 7.839}, "sites": [["Nb", "4c", 0.0096, 0.25, 0.2397], ["V", "4c", 0.2065, 0.25, 0.9134], ["Al", "4c", 0.2125, 0.25, 0.5794]], "relaxed_in": "r²SCAN", "starting_structure": "a calculated one from the Open Quantum Materials Database"}, "ground_state": {"method": "r²SCAN", "program": "dft", "energy_above_hull_meV_per_atom": 146, "magnetic_order": "antiferromagnetic"}, "notes_on_the_results": {"notes": ["By Löwdin's projections, Al's p orbital along the axis of Vzz holds 0.82 electrons, and the two across it 0.87 each on average. These counts move charge from anions to cations, so they compare only between sites with like neighbours, and to about 0.03 electron. In our tests an imbalance of under 0.2 electron followed the gradient poorly.", "At Nb and V, a coarser mesh of k-points may change the gradient by up to a quarter, or by 0.04 × 10²¹ V/m² where it is small.", "The remaining notes are on the crystal's structure and ground state.", "Against the structure on which the magnetic orders were first compared, the lowest one's relaxation shifts atoms by up to 0.08 Å."]}, "run_times": {"this_property": ["r²SCAN single point with electric field gradients, 2 runs (12 atoms, spin-polarised): 96 s (480 k-points) and 3.4 min (980 k-points) on 16 vCPUs (Intel Xeon).", "r²SCAN single point (12 atoms, 576 k-points, spin-polarised): 2.0 min on 16 vCPUs (Intel Xeon).", "Together these used 1.9 vCPU-hours."]}}